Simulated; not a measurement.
{"formula": "Sr2TaVO6", "space_group": "P2_1/c", "property": "band gap and magnetic moments under pressure", "method": {"name": "r²SCAN+U (U = 1 eV on V), from cells of slightly less and more volume with the shape and atoms relaxed, at 0 K", "program": "dft", "known_error": "In our tests of r²SCAN on nine mostly stiff crystals without moments, the gap's dE/d ln V was on average 1.0 eV from the measured one and its dE/dP 7 meV per GPa, though a soft crystal's error per GPa can be many times that, and those tests say nothing of a magnet's slopes."}, "notes": ["The slopes leave out spin–orbit coupling, which can change them.", "The remaining notes are on the crystal's structure and ground state.", "The crystal's structure is within 0.1 Å of space group C2/m.", "In our tests on oxides, the gap in r²SCAN with a U missed measured ones by 0.5 eV on average, and was about as often too wide as too narrow.", "r²SCAN+U can choose the wrong magnetic order, or give one to a crystal that really has none."], "caution": "Some of these results are doubtful; see the notes after them.", "structure": {"cell": {"a": 5.644, "b": 5.622, "c": 9.671, "beta": 125.68}, "sites": [["Sr", "4e", 0.2485, 0.0012, 0.7503], ["Ta", "2a", 0, 0, 0], ["V", "2d", 0.5, 0, 0.5], ["O", "4e", 0.2201, 0.2531, 0.4769], ["O", "4e", 0.2293, 0.7488, 0.4781], ["O", "4e", 0.2937, 0.0007, 0.2504]], "relaxed_in": "r²SCAN+U (U = 1 eV on V)", "starting_structure": "a calculated one from the Alexandria database"}, "values": {"gap_slope_with_pressure_meV_per_GPa": null, "gap_slope_with_log_volume_eV": null, "least_direct_gap_slope_with_log_volume_eV": null, "log_moment_slope_with_log_volume": null, "hydrostatic_bulk_modulus_GPa": null}, "ground_state": {"method": "r²SCAN+U", "program": "dft", "energy_above_hull_meV_per_atom": 0, "band_gap_eV": 1.1, "band_gap_with_spin_orbit_eV": 1.1, "magnetic_order": "antiferromagnetic"}, "notes_on_the_results": {"notes": ["Under pressure the cell's shape doesn't follow smoothly, so the numbers that follow may be far off, and don't count as results. With 2% less and more volume (steps of 0.02 in ln V), and the shape and atoms relaxed, in the same magnetic order, the pressure changes by +3.60 and −3.60 GPa, which is a bulk modulus of 180 GPa. Each 1% of volume changes a by 0.49%, b by 0.15% and c by 0.40%, and the angles too. The r²SCAN+U gap changes by −55 meV when squeezed and by +52 meV when stretched, so dE/d ln V is 2.69 eV and dE/dP is −14.9 meV per GPa. The least direct gap is given no slope, since the cell folds the bands of a smaller one. The integral of the spin density's size, which is 0.21 μB per atom, changes by −0.55% when squeezed and by +0.55% when stretched, so d ln m/d ln V is 0.27.", "Its elastic constants didn't settle whether the structure is mechanically stable, and these results are for it with its symmetry kept.", "The remaining notes are on the crystal's structure and ground state.", "In its magnetic order, a distortion strains the crystal by up to 0.3% and shifts atoms by up to 0.07 Å, which is averaged out in the structure that is given."]}, "run_times": {"this_property": ["r²SCAN+U relaxation in a fixed cell, 11 runs (40 atoms, 90 k-points, spin-polarised): from 1.9 min (1 step) to 6.1 min (7 steps) on 16 vCPUs (AMD EPYC), summing to 46 min.", "r²SCAN+U single point with band energies, 3 runs (40 atoms, 90 k-points, bands at 56 k-points, spin-polarised): 68 to 95 s each on 16 vCPUs (AMD EPYC), summing to 4.3 min.", "Together these used 13 vCPU-hours."]}}